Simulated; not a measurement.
{"what": "The passage of one Sc atom through monolayer h-BN with a divacancy.", "series": ["Metals through monolayer h-BN with a divacancy (the metal changes)", "Sc through openings in monolayer h-BN (the opening changes)", "Sc through sheets with a divacancy (the sheet changes)"], "method": "Plane-wave PAW DFT in our DFT code, with a smooth cutoff about 510 eV, Gaussian smearing of 0.01 eV, a dipole correction and a search for lower electronic states at each minimum and top. Structures, and every value that names no other method, are from r²SCAN+rVV10 on Γ alone, at its own lattice constant. The values of HSE06+rVV10, rev-vdW-DF2, RPBE are single points at those structures, and not their own minima or saddles. HSE06's rVV10 has our DFT code's own fitted damping. RPBE has no dispersion. The periodic cell is neutral, with one guest, and the sheet free-standing, with no substrate, metal film or field. Energies are static, with no zero-point or thermal terms, and with collinear spin and no spin–orbit coupling.", "search": "The learned potential PET-MAD-S 1.6 proposed the structures: it dropped the atom on up to ten spots of each face (or of one, where they're alike) and put it at 16 random places in the sheet, all within 2.5 Å of the defect's middle, and relaxed 8 ways through, of which 1 had its minima relaxed in DFT. The minima and tops given here were then relaxed in r²SCAN+rVV10, with every atom free and the cell fixed, the tops by a climbing elastic band. The atom was also dropped into the widest channel in r²SCAN+rVV10 itself. The path is the lowest over all those hops, which may be joined through copies by symmetry. Hops that looked far lower than the highest weren't climbed. No path was tried on which the atom stays behind in place of one of the sheet's, so a lower route may exist.", "lab_check": "The barriers are unchecked, as we found no measured one for a metal's passage through a known opening. Against related measurements, mostly on supported sheets or bulk crystals, r²SCAN+rVV10 missed two of our marks. Taking a top under the free atom's energy plus 0.3 eV as passable, it gave 4 of 5 reported outcomes (3 of them inferred with DFT's help), but not the only one that was blocked, Au at bilayer silica. For K on graphene it gave a binding 46% (0.46 eV) stronger, and a height just over 7% lower, than those on graphite, against marks of 25% and 7%. It met our marks on 6 bond lengths in graphene's holes (1.2% off on average; 4 are EXAFS fits of N-doped carbon powders) and on adatoms' sites and magnetism (5 of 6 right, but not Co's site).", "known_errors": "The search can miss a lower path or minimum. A second one, with other random starts and twice the effort, moved 5 of 58 random cases' barriers by over 0.1 eV: one down by 0.4 eV (53%), and four up by 8 to 14%. Another learned potential led DFT to a barrier over 0.1 eV lower in 2 of 27 (by 4 to 5%), and to such a deeper minimum in 1 of 28 (by 7% of its binding). Cells about twice as large moved 10 barriers by 0.05 eV on average (1.5% of their mean, but 45% of the smallest), and their binding energies by up to 7%, though the cases that depend most on the k-mesh weren't among them. In 4 cases VASP, on the same structures, differed by up to 0.02 eV in the barrier (at most 8%) and up to 0.13 eV in the binding energy (29% of that one).", "definitions": "A minimum counts if the guest has pulled none of the sheet's atoms from its place and lies within 3.3 Å of the defect's axis, or else only where no other was found. A landing is the lowest such one that an atom dropped from that side relaxed into, which can lie within the sheet, or at which the proposed paths stopped at over 0.5 Å from the middle on that side, if the way from there has the same top. A barrier is the path's top over that landing, so it leaves out the energy to get away again afterwards. The binding energy is the free atom's and the empty sheet's, less that of the deepest minimum that counts, which needn't lie on the path. A height is over the sheet's middle plane, as that lies about the atom. The solid metal is hcp Sc.", "empty_sheet": {"cell": "B35N35", "unstrained_lattice_constant_A": 2.499, "faces_are_alike": true, "widest_straight_channel_radius_to_the_nuclei_A": 1.9, "buckling_A": 0.02, "cell_moment_muB": {"r²SCAN+rVV10": 0.0, "HSE06+rVV10": 0.0, "rev-vdW-DF2": 0.0, "RPBE": 0.0}, "highest_filled_and_lowest_empty_level_from_the_upper_vacuum_eV": {"r²SCAN+rVV10": [-6.04, -4.43], "HSE06+rVV10": [-6.59, -4.02]}, "about": "This is the lowest form that was found from starts near the plain cut. One whose atoms have hopped to other sites could be lower.", "largest_move_as_the_opening_relaxed_A": 0.24}, "free_atom_moment_muB": {"r²SCAN+rVV10": 1.0, "HSE06+rVV10": 1.0, "rev-vdW-DF2": 1.0, "RPBE": 1.0}, "outcome": "In r²SCAN+rVV10 the opening holds the atom 7.9 eV more tightly than the perfect sheet does, so getting away costs more than passing.", "energies": {"barrier_from_above_eV": {"r²SCAN+rVV10": 0.91, "HSE06+rVV10": 0.87, "rev-vdW-DF2": 0.99, "RPBE": 1.01}, "binding_energy_eV": {"r²SCAN+rVV10": 8.56, "HSE06+rVV10": 8.43, "rev-vdW-DF2": 8.35, "RPBE": 7.7}, "top_over_the_free_atom_eV": {"r²SCAN+rVV10": -7.65, "HSE06+rVV10": -7.56, "rev-vdW-DF2": -7.36, "RPBE": -6.69}, "deepest_minimum_over_the_solid_metal_eV": {"r²SCAN+rVV10": -4.36}, "top_over_the_solid_metal_eV": {"r²SCAN+rVV10": -3.45}, "deepest_minimum_over_an_adatom_on_the_perfect_sheet_eV": {"r²SCAN+rVV10": -7.91, "HSE06+rVV10": -8.14, "rev-vdW-DF2": -7.81, "RPBE": -7.76}, "top_over_an_adatom_on_the_perfect_sheet_eV": {"r²SCAN+rVV10": -7.0, "HSE06+rVV10": -7.28, "rev-vdW-DF2": -6.83, "RPBE": -6.75}}, "agreement": {"barrier_from_above": "The 4 functionals span 0.14 eV (15% of r²SCAN+rVV10's value), and agree on the sign.", "binding_energy": "The 4 functionals span 0.86 eV (10% of r²SCAN+rVV10's value), and agree on the sign.", "top_over_the_free_atom": "The 4 functionals span 0.96 eV (13% of r²SCAN+rVV10's value), and agree on the sign."}, "rates": {"about": "log₁₀ of the passages a second of an atom at the upper landing, by Arrhenius's law with an assumed, and not calculated, attempt frequency of 10¹³ per second. It leaves out getting away on the far side, and the atom's leaving by easier ways.", "at_100_C": {"r²SCAN+rVV10": 0.7, "HSE06+rVV10": 1.2, "rev-vdW-DF2": -0.4, "RPBE": -0.6, "spread_in_decades": 1.9}, "at_400_C": {"r²SCAN+rVV10": 6.2, "HSE06+rVV10": 6.5, "rev-vdW-DF2": 5.6, "RPBE": 5.4, "spread_in_decades": 1.0}}, "landing_from_above": {"height_A": 1.13, "nearest_neighbours_A": {"N": [1.96, 1.96], "B": [2.47, 2.48]}, "guest_hirshfeld_moment_muB": 0.34, "guest_bader_charge_e": 1.71, "largest_move_of_a_sheet_atom_A": 0.54, "cell_moment_muB": {"r²SCAN+rVV10": 1.0, "HSE06+rVV10": 1.0, "rev-vdW-DF2": 1.0, "RPBE": 1.0}, "highest_filled_and_lowest_empty_level_from_the_upper_vacuum_eV": {"r²SCAN+rVV10": [-3.07, -1.97], "HSE06+rVV10": [-3.34, -2.09]}}, "top_of_the_path": {"height_A": 0.0, "nearest_neighbours_A": {"N": [1.93, 1.93], "B": [2.26, 2.26, 2.55, 2.56]}, "guest_hirshfeld_moment_muB": 0.33, "guest_bader_charge_e": 1.75, "largest_move_of_a_sheet_atom_A": 0.74, "cell_moment_muB": {"r²SCAN+rVV10": 1.0, "HSE06+rVV10": 1.0, "rev-vdW-DF2": 1.0, "RPBE": 1.0}, "highest_filled_and_lowest_empty_level_from_the_upper_vacuum_eV": {"r²SCAN+rVV10": [-3.69, -2.54], "HSE06+rVV10": [-4.01, -2.39]}, "energy_of_bending_the_sheet_alone_eV": 1.08}, "path": {"about": "From above to below, in r²SCAN+rVV10. Energies count from the landing from above, and the images' include the smearing's entropy.", "steps": [{"minimum_eV": 0.0, "height_A": 1.13, "nearest_neighbours_A": {"N": [1.96, 1.96], "B": [2.47, 2.48]}}, {"hop": "climbed", "top_eV": 0.91, "images_height_A": [1.13, 1.03, 0.0, -0.86, -1.08, -1.13], "images_eV": [0.0, 0.1, 0.91, 0.25, 0.05, 0.0], "images_cell_moment_muB": [1.0, 1.0, 1.0, 1.0, 1.0, 1.0]}, {"minimum_eV": 0.0, "height_A": -1.13, "nearest_neighbours_A": {"N": [1.96, 1.96], "B": [2.47, 2.48]}}], "crosses_this_far_from_the_axis_A": 0.4}, "structures": {"about": "Cartesian positions in Å, from r²SCAN+rVV10, of the guest and of 24 of the sheet's atoms about its way.", "cell": [[14.996, 0.0, 0.0], [-7.498, 12.987, 0.0], [0.0, 0.0, 14.0]], "empty": ["B -1.95 2.53 0.00", "N -0.71 1.88 0.00", "N -1.90 3.98 0.00", "B 1.90 -3.95 0.00", "B 0.79 -1.63 0.00", "N 1.93 -2.51 0.00", "B 1.81 0.13 0.00", "N 3.14 -0.41 0.00", "B 0.60 2.41 0.00", "N 1.81 1.63 0.00", "B -0.63 4.66 0.00", "N 0.61 3.90 0.00", "B 3.19 -1.84 0.00", "B 4.37 0.33 0.00", "B 3.07 2.43 0.00", "N -4.39 -0.34 0.00", "B -4.35 -1.78 0.00", "N -3.07 -2.48 0.00", "B -3.17 0.42 0.00", "N -1.98 -0.32 -0.01", "N -3.20 1.85 0.00", "B -0.57 -3.87 0.00", "B -1.79 -1.72 0.00", "N -0.51 -2.38 0.00"], "landing_from_above": ["Sc -0.29 0.17 1.34", "B -1.89 2.55 0.30", "N -0.64 1.91 0.53", "N -1.89 3.99 0.09", "B 1.89 -3.95 -0.12", "B 0.77 -1.65 0.04", "N 1.92 -2.51 -0.15", "B 1.82 0.16 0.05", "N 3.13 -0.41 -0.15", "B 0.59 2.52 0.24", "N 1.80 1.68 0.16", "B -0.63 4.68 0.03", "N 0.63 3.96 0.07", "B 3.18 -1.84 -0.21", "B 4.37 0.34 -0.12", "B 3.07 2.45 0.08", "N -4.40 -0.35 0.08", "B -4.37 -1.80 0.02", "N -3.12 -2.53 0.05", "B -3.16 0.36 0.30", "N -1.98 -0.40 0.52", "N -3.15 1.82 0.28", "B -0.59 -3.89 0.07", "B -1.89 -1.78 0.22", "N -0.55 -2.40 0.15"], "top_of_the_path": ["Sc -0.37 0.21 0.00", "B -1.91 2.57 0.30", "N -0.69 1.98 0.73", "N -1.90 4.00 0.15", "B 1.90 -3.97 -0.02", "B 0.81 -1.72 0.02", "N 1.95 -2.54 0.02", "B 1.89 0.16 -0.02", "N 3.18 -0.42 -0.01", "B 0.58 2.55 0.41", "N 1.78 1.68 0.18", "B -0.63 4.69 0.16", "N 0.63 3.98 0.21", "B 3.21 -1.85 0.00", "B 4.39 0.34 0.02", "B 3.06 2.46 0.10", "N -4.42 -0.36 -0.15", "B -4.38 -1.80 -0.17", "N -3.13 -2.53 -0.21", "B -3.18 0.37 -0.30", "N -2.06 -0.39 -0.73", "N -3.13 1.81 0.00", "B -0.59 -3.88 -0.10", "B -1.92 -1.78 -0.41", "N -0.56 -2.38 -0.18"]}, "run_times": ["relaxation with r²SCAN+rVV10 in our DFT code (2 atoms): 4 s on 8 vCPUs (AMD EPYC).", "starting structures, relaxed by the learned potential PET-MAD-S 1.6 (70 atoms): 67 s on 4 vCPUs (AMD EPYC).", "r²SCAN+rVV10 relaxations in our DFT code, with searches for lower electronic states, 21 runs (70 to 71 atoms): 45 to 199 s each on 16 vCPUs (AMD EPYC).", "a search for resting places and paths, by the learned potential PET-MAD-S 1.6 (71 atoms): 248 s on 8 vCPUs (AMD EPYC).", "r²SCAN+rVV10 climbing elastic band in our DFT code, with a search for lower electronic states at its top, 2 runs (71 atoms): 382 to 540 s each on 16 vCPUs (AMD EPYC).", "single points in our DFT code, with searches for lower electronic states, by r²SCAN+rVV10, rev-vdW-DF2, RPBE, 4 runs (1 to 71 atoms): 82 to 195 s each on 16 vCPUs (AMD EPYC, Intel Xeon).", "HSE06+rVV10 single point in our DFT code, started from r²SCAN+rVV10's, with searches for lower electronic states, 4 runs (1 to 71 atoms): 15 to 25 s each on one H200.", "single points in our DFT code, with searches for lower electronic states, by r²SCAN+rVV10 (70 atoms): 41 s on 16 vCPUs (AMD EPYC).", "r²SCAN+rVV10 relaxation of the solid metal in our DFT code (2 atoms): 41 s on 8 vCPUs (Intel Xeon)."]}